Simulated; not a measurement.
{"formula": "Ca2BiSbO6", "space_group": "R-3", "property": "electronic permittivity and Born charges", "method": {"name": "HSE06 perturbation theory, with the ions held, on the structure from r²SCAN", "program": "dft", "known_error": "In our tests of HSE06 on 19 crystals without moments, the electronic permittivity was typically 2% from the measured one, and at worst 35% too low."}, "notes": ["The indices and the reflectance, at normal incidence, hold well below the gap and above the vibrations, and the polarisability is by Clausius and Mossotti's relation. A single permittivity is a mean over directions, and the single index and the reflectance follow from the mean electronic permittivity. The principal indices are listed lowest first, and the birefringence is their spread.", "Tensors have x along a and y in the plane of a and b, and a Born tensor is that of the atom at its site's listed position, with a row for each direction of the field.", "The structure's stability wasn't tested in HSE06.", "The values leave out spin–orbit coupling.", "The remaining notes are on the crystal's structure and ground state.", "With spin–orbit coupling a gap in r²SCAN is usually too narrow, so it needn't be nearer the real one than the gap without."], "structure": {"cell": {"a": 5.875, "c": 14.126}, "sites": [["Ca", "6c", 0, 0, 0.2755], ["Bi", "3a", 0, 0, 0], ["Sb", "3b", 0, 0, 0.5], ["O", "18f", 0.0304, 0.287, 0.5842]], "relaxed_in": "r²SCAN", "starting_structure": "a calculated one from the Alexandria database"}, "values": {"electronic_permittivity": 4.29, "refractive_index": 2.07, "principal_refractive_indices": [2.008, 2.1, 2.1], "birefringence": 0.092, "reflectance_below_the_gap": 0.121, "electronic_polarisability_Å3_per_formula_unit": 17.6, "electronic_permittivity_tensor": [[4.41, 0, 0], [0, 4.41, 0], [0, 0, 4.03]], "born_charges_e": [{"site": "Ca", "mean": 2.4, "tensor": [[2.52, 0.03, 0], [-0.03, 2.52, 0], [0, 0, 2.14]]}, {"site": "Bi", "mean": 4.72, "tensor": [[5.24, -0.52, 0], [0.52, 5.24, 0], [0, 0, 3.67]]}, {"site": "Sb", "mean": 5.48, "tensor": [[5.16, 1.11, 0], [-1.11, 5.16, 0], [0, 0, 6.13]]}, {"site": "O", "mean": -2.5, "tensor": [[-1.95, -0.03, 0.09], [0.19, -3.2, -1.04], [0.01, -1.04, -2.35]]}]}, "ground_state": {"method": "r²SCAN", "program": "dft", "energy_above_hull_meV_per_atom": 56, "magnetic_order": "none"}, "notes_on_the_results": {"notes": ["The remaining notes are on the crystal's structure and ground state.", "Without spin–orbit coupling, a wide gap in r²SCAN of an oxide of Bi is typically within about 10% of the measured edge of absorption."]}, "run_times": {"this_property": ["HSE06 single point (10 atoms, 16 k-points): 9 s on 16 vCPUs (Intel Xeon).", "HSE06 DFPT permittivity and Born charges with their ground state (10 atoms, 16 k-points, further k-points of its own for the field's response): 38 s on 16 vCPUs (Intel Xeon).", "Together these used 13 vCPU-minutes."]}}